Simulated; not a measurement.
{"formula": "Al2Si4O11", "space_group": "P-1", "property": "lattice thermal conductivity", "of": {"temperature_K": 300}, "method": {"name": "the phonons' Boltzmann equation with three-phonon, four-phonon and isotope scattering, and wave-like tunnelling between branches, on forces from r²SCAN+rVV10", "program": "The DFT code, and phono3py 4.13, with our own scripts for the force constants, the four-phonon rates and the isotopes' scattering", "known_error": "In our test of r²SCAN+rVV10 near 300 K on 14 crystals of layers or chains, and none of molecules, it was typically a factor of 1.4 from the measured value, and mostly too high. Our first tests had four-phonon rates from the quartic constants alone. With this record's method, on r²SCAN's or r²SCAN+rVV10's forces from the DFT code, 68 crystals' conductivities near 300 K lay a median of 12% above their measured values, and missed them by a factor of 1.3 on average. Most of those have no molecular ion."}, "notes": ["The conductivity is a mean over directions, for the perfect lattice as it is at 0 K, whether or not that survives to this temperature.", "The force constants were fitted to the forces in 142 randomly displaced supercells, with Born charges found by perturbation theory with r²SCAN.", "Across weak bonds the value is the least sure: in three layered crystals, other random supercells moved it by 11 to 24%, and the ratio of the best direction to the worst by up to 37%.", "The strongest bonds set the cubic forces' share, which says little of a loosely held atom.", "The carriers' medians are weighted by the heat that each mode carries, and that of the free path needn't be the product of the other two. These medians follow whichever modes still carry the heat, so more scattering can raise them.", "The carriers' speed along a direction is only its part that way, and the figures that name no direction are of the mean.", "Branches are counted from the lowest at each wavevector.", "The phonons' mesh has 405 wavevectors, and a listed mode's share of the heat is that of all its equivalent wavevectors together. The modes nearest Γ also stand for the longer waves that the mesh misses, so their shares, and those of the lowest frequencies, depend on the mesh.", "Tunnelling between branches is in the conductivity, and is left out of the shares of the heat and of the medians. Tunnelling isn't calculated again for any figure in grains, with one isotope or without four-phonon scattering.", "The grains' walls are taken to scatter every phonon.", "Wavevectors q are in the reciprocal axes of the conventional cell.", "The remaining notes are on the crystal's structure and ground state.", "The gap in r²SCAN+rVV10 is typically 20 to 30% too narrow, by our tests."], "values": {"conductivity_W_per_m_K": 9.3, "conductivity_by_axis_W_per_m_K": {"a": 12, "b": 12, "c": null}, "principal_conductivities_W_per_m_K": null, "isotopically_pure_conductivity_W_per_m_K": 9.3, "conductivity_in_100_nm_grains_W_per_m_K": 7.7, "lattice_thermal_diffusivity_mm2_per_s": 4.8, "isochoric_heat_capacity_MJ_per_m3_K": 1.95, "heat_carriers": {"median_free_path_nm": 11, "median_speed_km_per_s": 3.9, "median_lifetime_ps": 2.3, "percent_of_heat_capacity_that_carries_half_the_heat": 5.2}, "heat_carriers_along_the_best_direction": null, "heat_carriers_along_the_worst_direction": null, "frequency_below_which_heat_is_carried_cm-1": {"50%": 133, "90%": 349}, "percent_of_heat_by_frequency_cm-1": {"0 to 50": 11, "50 to 100": 27, "100 to 150": 20, "150 to 200": 11, "200 to 250": 10, "250 to 300": 6, "300 to 350": 4, "350 to 400": 4, "400 to 450": 2, "over 450": 5}, "percent_of_heat_by_branch": {"1": 15, "2": 22, "3": 12, "4": 7, "5": 5, "6": 5, "7 to 51": 34}, "modes_that_carry_the_most_heat": [{"branch": 2, "at": "q = (0, 0, 1/5)", "equivalent_wavevectors": 2, "frequency_cm-1": 22, "speed_km_per_s": 3.1, "lifetime_ps": 69, "percent_of_heat": 1.3}, {"branch": 1, "at": "q = (0, 1/9, 0)", "equivalent_wavevectors": 2, "frequency_cm-1": 29, "speed_km_per_s": 3.9, "lifetime_ps": 40, "percent_of_heat": 1.2}, {"branch": 2, "at": "q = (1/9, −1/9, 1/5)", "equivalent_wavevectors": 2, "frequency_cm-1": 67, "speed_km_per_s": 4.7, "lifetime_ps": 32, "percent_of_heat": 1.0}, {"branch": 1, "at": "q = (0, 0, 1/5)", "equivalent_wavevectors": 2, "frequency_cm-1": 15, "speed_km_per_s": 2.0, "lifetime_ps": 120, "percent_of_heat": 1.0}, {"branch": 2, "at": "q = (1/9, −1/9, 0)", "equivalent_wavevectors": 2, "frequency_cm-1": 67, "speed_km_per_s": 4.7, "lifetime_ps": 26, "percent_of_heat": 0.9}, {"branch": 3, "at": "q = (0, 0, 1/5)", "equivalent_wavevectors": 2, "frequency_cm-1": 32, "speed_km_per_s": 3.9, "lifetime_ps": 29, "percent_of_heat": 0.9}, {"branch": 1, "at": "q = (1/9, 0, 0)", "equivalent_wavevectors": 2, "frequency_cm-1": 25, "speed_km_per_s": 3.5, "lifetime_ps": 33, "percent_of_heat": 0.8}, {"branch": 1, "at": "q = (1/9, 1/9, 0)", "equivalent_wavevectors": 2, "frequency_cm-1": 28, "speed_km_per_s": 3.5, "lifetime_ps": 25, "percent_of_heat": 0.7}], "heat_capacity_weighted_anharmonic_linewidth_percent_of_frequency": 1.6, "cubic_forces_at_classical_thermal_displacements_percent_of_harmonic": 13, "four_phonon_percent_of_heat_carrying_phonons_scattering": 13, "tunnelling_percent_of_conductivity": 6}, "structure": {"cell": {"a": 5.182, "b": 5.189, "c": 9.364, "alpha": 85.86, "beta": 79.27, "gamma": 61.36}, "sites": [["Al", "2i", 0.1879, 0.1873, -0.0002], ["Si", "2i", 0.2324, 0.5103, 0.7021], ["Si", "2i", 0.4129, 0.137, 0.2993], ["O", "1a", 0, 0, 0], ["O", "2i", 0.0613, 0.2812, 0.3687], ["O", "2i", 0.1163, 0.4895, 0.8749], ["O", "2i", 0.3998, 0.1813, 0.6319], ["O", "2i", 0.461, 0.6432, 0.6755], ["O", "2i", 0.449, 0.0757, 0.1259]], "relaxed_in": "r²SCAN+rVV10", "starting_structure": "a measured one from the Crystallography Open Database"}, "ground_state": {"method": "r²SCAN+rVV10", "program": "dft", "energy_above_hull_meV_per_atom": 56, "magnetic_order": "none"}, "notes_on_the_results": {"notes": ["The isotopes' scattering is by Tamura's formula, with each atom's density of modes from our own sum over 19,607 wavevectors, in place of phono3py's widths.", "The four-phonon rates are our own sum of the golden rule. Beside the quartic constants, their amplitude has the cubic ones in second order, which cancel much of the quartic term where stiff bonds swing.", "Resonances, which the three-phonon rates already count, are subtracted from the four-phonon ones, and a rate that then falls below zero is set to zero.", "The value along c isn't settled, since in the relaxation-time approximation it changes by 28% between a coarser mesh of phonons and this one. That goes for the principal values too.", "The conductivity would be 18% higher without four-phonon scattering, and 5% lower in the relaxation-time approximation.", "Our own correction for the longest sound waves, which phono3py's mesh samples poorly, gives 6% of the conductivity.", "A separate calculation of its harmonic spectrum, by frozen waves, found no imaginary mode at its own wavevectors."]}, "run_times": {"this_property": ["Drawing of randomly displaced supercells: 3 s on 4 vCPUs (AMD EPYC).", "r²SCAN+rVV10 single point, 11 runs: from 6 s to 28 s (both of those: 85 atoms, 4 k-points) on 16 vCPUs, summing to 2.4 min.", "r²SCAN+rVV10 single point, 131 runs: from 9 s (51 atoms, 2×2×2 k-mesh) to 65 s (85 atoms, 6 k-points) on 4 vCPUs, summing to 50 min.", "r²SCAN+rVV10 single point, 4 runs: from 3 s to 3 s (both of those: 85 atoms, 2×2×2 k-mesh) on one H100 GPU, summing to 12 s.", "r²SCAN DFPT permittivity and Born charges with their ground state (17 atoms, 60 k-points, 60-point k-mesh for the density and further k-points of its own for the field's response): 35 s on 16 vCPUs (Intel Xeon).", "phono3py and our own script, phonon Boltzmann transport with three-phonon scattering and randomly sampled four-phonon processes, after a fit of force constants to given forces (17 atoms, 405 three-phonon q-points): 24 min on 16 vCPUs (Intel Xeon).", "Together these used 11 vCPU-hours and 12 s of an H100."]}}